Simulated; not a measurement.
{"formula": "ZrTiNi2Cu2Al2", "space_group": "P-4m2", "property": "surface energy and work function", "of": {"face": "(1 0 0)", "terminations": ["TiNiCuAl, with ZrNiCuAl at 2.13 Å beneath it as cut", "ZrNiCuAl, with TiNiCuAl at 2.13 Å beneath it as cut"]}, "method": {"name": "r²SCAN on a slab", "program": "dft", "known_error": "In our r²SCAN tests, work functions were 0.2 eV too low on average and up to 0.7 (37 faces of 16 crystals), and five elements' mean surface energies within 21% of measurement; compounds' are untested."}, "notes": ["The slab has no spin, so any moment that Ni would take up at the face is left out.", "The surface stress is rough: in our test on one face of a metal, it went from 0.8 to 1.9 N/m with the mesh and the thickness.", "The slab's two sides differ, so its energy and stress are their means, and any pair of numbers is in the order of the terminations.", "The slab is bare and stoichiometric. A learned potential (PET-OMat) chose its cut and starting positions, from which r²SCAN relaxed it, with its middle held. A reconstruction may have been missed, and no other thickness was tried."], "structure": {"cell": {"a": 4.252, "c": 6.059}, "sites": [["Zr", "1a", 0, 0, 0], ["Ti", "1c", 0.5, 0.5, 0.5], ["Ni", "2g", 0, 0.5, 0.2662], ["Cu", "2g", 0, 0.5, 0.7305], ["Al", "1b", 0.5, 0.5, 0], ["Al", "1d", 0, 0, 0.5]], "relaxed_in": "r²SCAN", "starting_structure": "a calculated one from the Open Quantum Materials Database", "slab": {"atoms": 24, "thickness_A": 12.8, "surface_cell": {"a": 4.25, "b": 6.06, "gamma": 90.0}}}, "values": {"mean_surface_energy_J_per_m2": 1.95, "work_function_eV": [4.33, 3.89], "mean_tensile_surface_stress_averaged_over_directions_N_per_m": 2.4, "outer_atoms_move_out_from_slab_middle_A": [{"Ti": 0.01, "Ni": -0.15, "Cu": -0.02, "Al": -0.06}, {"Zr": 0.14, "Ni": -0.25, "Cu": -0.09, "Al": -0.08}]}, "ground_state": {"method": "r²SCAN", "program": "dft", "energy_above_hull_meV_per_atom": 20, "magnetic_order": "none"}, "notes_on_the_results": {"notes": ["The cut breaks 15.5 Ni–Cu (3.01 Å), 7.8 Cu–Al (2.54 to 2.68 Å), 7.8 Ni–Al (2.55 to 2.67 Å), 7.8 Ti–Al (3.01 Å), 7.8 Zr–Al (3.01 Å), 3.9 Ti–Cu (2.54 Å), 3.9 Ti–Ni (2.55 Å), 3.9 Zr–Cu (2.68 Å) and 3.9 Zr–Ni (2.67 Å) bonds per nm², for the two new faces together."]}, "run_times": {"this_property": ["The learned potential PET-OMat, first guess at the structure, which DFT may not use (8 atoms): 9 s on 4 vCPUs (AMD EPYC).", "The learned potential PET-OMat, screening and relaxations of candidate slabs, 3 runs (at most 112 atoms): from 40 s (1 face) to 4.8 min (13 faces) on 16 vCPUs (AMD EPYC), summing to 6.4 min.", "r²SCAN relaxation in a fixed cell, 4 runs (cell with vacuum): from 20 s (24 atoms, 81 k-points, 4 steps) to 86 s (48 atoms, 27 k-points, 5 steps) on 16 vCPUs, summing to 3.8 min.", "r²SCAN single point, 5 runs: from 28 s (24 atoms, 117 k-points, cell with vacuum) to 87 s (48 atoms, 52 k-points, cell with vacuum) on 16 vCPUs (AMD EPYC), summing to 3.8 min.", "r²SCAN single point, 3 runs (8 atoms): from 39 s (1,859 k-points) to 2.3 min (1,976 k-points) on 4 vCPUs (Intel Xeon), summing to 4.2 min.", "Together these used 4.0 vCPU-hours.", "These runs were for 4 cuts of its faces together."]}}